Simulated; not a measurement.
{"material": "P4₂/mnm V₈N(100) on Pm-3m PrHg(100)", "family": "joints between two conductors", "design": {"substrate": "PrHg", "film": "V8N", "fit": 1}, "method": "One abrupt interface between two stoichiometric slabs in vacuum, at 0 K, with the film strained to the substrate. Indices are on the axes of each space group's standard setting. Each crystal was relaxed beforehand in r²SCAN+rVV10 in VASP. The learned potential PET-MAD ranked its faces and endings, and with D3 chose the arrangement, and but for magnetic metals and some other magnets set the film's thinning and inner displacements and each slab's far face, which DFT holds as they are. r²SCAN+rVV10 in our DFT code (PAW, 480 eV, dipole correction) relaxed up to 6 Å on each side of the interface, and the same atoms of each slab alone, for up to three pairs of endings. The values are those of the pair with the highest work of separation less the cost of its two cuts, which is the potential's less what the bare slabs gain in DFT.", "check_against_measurements": {"summary": "The works were compared with published values for 30 pairs. The 6 pairs of solid elements, whose values rest on estimated surface energies, were 0.27 J/m² off (root mean square), but the 24 of a metal on a carbide, nitride or boride, mostly measured as liquid drops and then raised by 28% (the median by which the solid metals' calculated surface energies exceed their liquids' measured surface tensions), were 1.3 J/m² too high on average, and their differences hardly beat predicting none (1.15 against 1.26 J/m²). The work functions of 41 faces, nearly all of elements, were 0.31 eV off, and 0.11 eV too low on average. Works between other compounds, and the distance, are unchecked. About a fifth of the library was added after this comparison: most of its magnets, ordered alloys and semimetals, every crystal of over 24 atoms, and those with Pr, Nd or a noble gas.", "properties": {"work of separation": {"bar": "missed, with an error in a change of 1.18 J/m², against a bar of 0.45 and 1.44 for predicting no change", "least_change_taken_as_resolved": "1.45 J/m²"}, "contact potential": {"bar": "missed, with an error in a change of 0.41 eV, against a bar of 0.30 and 0.82 for predicting no change", "least_change_taken_as_resolved": "0.45 eV"}}}, "warnings": ["The 4f electrons of Pr are held in the core, as for a trivalent atom, by pslibrary's PAW files with an added f projector that was set by agreement with VASP.", "Nothing tests how far the two crystals would react in time, or whether this interface could be grown. Other faces, endings or oxygen contents can give very different values."], "substrate": {"formula": "PrHg", "space_group": "Pm-3m", "lattice_lengths_A": [3.825, 3.825, 3.825], "face": "(100)", "cells_in_the_ending": 1, "outer_planes_before_relaxing": "Pr, Hg at 1.9 Å", "on_the_relaxed_bare_face": "each element's outermost atom lies at a depth of 0.0 Å for Pr and 1.6 Å for Hg", "bare_work_function_eV": 3.15}, "film": {"formula": "V8N", "space_group": "P4_2/mnm", "lattice_lengths_A": [8.673, 8.673, 2.954], "face": "(100)", "cells_in_the_ending": 1, "outer_planes_before_relaxing": "V₂, V₂ at 0.4 Å, N at 1.4 Å, V₃ at 2.4 Å", "on_the_relaxed_bare_face": "each element's outermost atom lies at a depth of 0.0 Å for V and 1.3 Å for N", "note": "The lattice lengths are the unstrained crystal's, and the bare levels the strained film's.", "bare_work_function_eV": 4.97}, "fit": "3 cells of V₈N(100) on 5 of PrHg(100), with [001] along [012], in 73.2 Å² and 121 atoms; the film is strained by −1.4% and −3.5% in the plane and +2.8% along its normal", "values": {"work_of_separation_J_per_m2": 2.92, "shortest_distance_across_A": 2.82, "contact_potential_eV": 1.83}, "standard_errors": {}, "definitions": {"work_of_separation_J_per_m2": "The energy to part the interface into two relaxed slabs, with the film still strained.", "shortest_distance_across_A": "The shortest distance between an atom of the substrate and one of the film.", "contact_potential_eV": "The film's work function less the substrate's, on the bare faces that join."}, "search": ["the learned potential PET-MAD, with D3's dispersion, relaxed 48 placings of 6 pairs of endings, and has a work of separation of 3.11 J/m² for this one", "PrHg ends, before relaxing and in one cell of its face, in Pr, Hg at 1.9 Å", "V₈N ends, before relaxing and in one cell of its face, in V₂, V₂ at 0.4 Å, N at 1.4 Å, V₃ at 2.4 Å", "the potential has no spin, and was given La in place of Pr"], "other_endings": ["in the same DFT with PrHg ending in Hg, Pr at 1.9 Å, which ranks 0.10 J/m² behind: contact potential +0.77 eV and work of separation 2.89 J/m², with a bare work function of 4.20 eV for PrHg and V–Hg nearest across (its joined cell's furthest atom, of Pr, moved 0.76 Å)", "in the same DFT with V₈N ending in V₂, V₂ at 2.0 Å, V₂ at 2.2 Å (the cut goes through a plane of V₄, and leaves it partly filled, with V₂), which ranks 0.41 J/m² behind: contact potential +0.86 eV and work of separation 2.69 J/m², with a bare work function of 4.00 eV for V₈N and V–Pr nearest across (its joined cell's furthest atom, of V, moved 2.09 Å; less sure, for a rearranged joined cell)"], "bonding": "shortest distance across 2.82 Å (V–Pr, the film's atom first); contacts within 1.17 times their covalent radii and 0.7 Å of both atoms' shortest: V–Pr 20.5 per nm² at 2.82–3.56 Å", "structure": {"cell_A": [[3.825, 7.65, 0.0], [-7.65, 3.825, 0.0], [0.0, 0.0, 40.96]], "symbols": "Hg Pr Hg Pr Hg Pr Hg Pr Hg Pr Hg Pr Hg Pr Hg Pr Hg Pr Hg Pr Hg Pr Hg Pr Hg Pr Hg Pr Hg Pr Hg Pr Hg Pr Hg Pr Hg Pr Hg Pr V V V V N V V V V V V V V N V V V V V V V V N V V V V V V V V N V V V V V V V V N V V V V V V V V N V V V V V V V V N V V V V V V V V N V V V V V V V V N V V V V", "substrate_atoms": 40, "positions_from_the_learned_potential_A": [[-1.9, 5.73, 6.67], [-3.82, 3.82, 8.49], [-1.9, 5.74, 10.46], [-3.83, 3.83, 12.47], [-1.91, 5.74, 14.38], [-3.89, 3.83, 16.35], [-1.89, 5.57, 18.24], [-3.99, 3.82, 20.4], [-1.9, 9.55, 6.67], [-3.82, 7.64, 8.49], [-1.9, 9.57, 10.46], [-3.83, 7.65, 12.47], [-1.91, 9.56, 14.38], [-3.79, 7.65, 16.35], [-1.93, 9.61, 18.32], [-3.53, 7.5, 20.19], [-5.73, 5.73, 6.67], [-3.82, 11.47, 8.49], [-5.73, 5.74, 10.46], [0.0, 0.0, 12.47], [-5.74, 5.74, 14.38], [3.77, 7.67, 16.41], [-5.75, 5.79, 18.37], [-0.19, 0.17, 20.31], [1.92, 5.73, 6.67], [0.01, 3.82, 8.49], [1.92, 5.74, 10.46], [0.0, 3.83, 12.47], [1.91, 5.74, 14.38], [0.04, 3.81, 16.36], [2.01, 5.66, 18.44], [-0.02, 3.9, 20.37], [-1.9, 1.9, 6.67], [0.01, 7.64, 8.49], [-1.9, 1.92, 10.46], [0.0, 7.65, 12.47], [-1.91, 1.91, 14.38], [0.0, 7.62, 16.47], [-2.01, 2.01, 18.31], [0.01, 7.51, 20.45], [0.67, 6.54, 34.29], [-1.61, 6.08, 33.86], [-2.82, 8.28, 33.8], [-5.36, 7.96, 33.66], [1.87, 5.94, 32.95], [0.41, 5.07, 31.85], [-0.9, 7.32, 31.8], [-3.4, 6.98, 31.71], [-4.57, 9.16, 31.5], [-1.34, 5.95, 29.79], [1.06, 6.35, 29.56], [-5.39, 7.97, 29.46], [-2.78, 8.26, 29.44], [-2.54, 6.55, 28.43], [-1.03, 7.39, 27.41], [0.32, 5.13, 27.39], [-4.85, 9.3, 27.29], [-3.73, 7.15, 27.06], [0.75, 6.51, 25.38], [-1.67, 6.12, 25.15], [-2.9, 8.34, 25.02], [-5.5, 8.03, 25.0], [1.97, 5.9, 23.96], [0.31, 5.12, 23.18], [-1.03, 7.38, 23.04], [-3.51, 7.04, 23.0], [-4.68, 9.17, 22.46], [-0.61, 3.99, 34.29], [-2.88, 3.53, 33.86], [-4.1, 5.73, 33.8], [-6.64, 5.41, 33.66], [0.59, 3.39, 32.95], [-0.87, 2.52, 31.85], [-2.17, 4.77, 31.8], [-4.68, 4.43, 31.71], [-5.84, 6.61, 31.5], [-2.61, 3.4, 29.79], [-0.22, 3.8, 29.56], [-6.66, 5.42, 29.46], [-4.05, 5.71, 29.44], [-3.81, 4.0, 28.43], [-2.3, 4.84, 27.42], [-0.96, 2.58, 27.39], [-6.13, 6.75, 27.29], [-5.01, 4.6, 27.06], [-0.52, 3.95, 25.37], [-2.92, 3.56, 25.15], [-4.17, 5.78, 25.05], [-6.77, 5.49, 25.03], [0.69, 3.33, 23.93], [-0.98, 2.57, 23.12], [-2.17, 4.86, 22.95], [-4.66, 4.48, 23.07], [-5.83, 6.58, 22.49], [-1.88, 1.44, 34.29], [-0.33, 8.63, 33.86], [-5.37, 3.18, 33.8], [-4.09, 10.51, 33.66], [-0.68, 0.84, 32.95], [1.68, 7.62, 31.85], [-3.45, 2.22, 31.8], [-2.13, 9.53, 31.71], [-7.12, 4.06, 31.5], [-0.06, 8.5, 29.79], [-1.49, 1.25, 29.56], [-4.11, 10.52, 29.46], [-5.33, 3.16, 29.44], [-1.26, 9.1, 28.43], [-3.57, 2.29, 27.42], [1.59, 7.67, 27.4], [-7.4, 4.2, 27.29], [-2.45, 9.7, 27.05], [-1.79, 1.4, 25.39], [-0.39, 8.67, 25.14], [-5.43, 3.21, 25.03], [-4.22, 10.57, 25.02], [-0.58, 0.8, 23.97], [1.63, 7.68, 23.16], [-3.48, 2.22, 22.99], [-2.16, 9.51, 22.78], [-6.97, 4.0, 22.66]], "relaxed_positions_A": [[-1.9, 5.73, 6.67], [-3.82, 3.82, 8.49], [-1.9, 5.74, 10.46], [-3.83, 3.83, 12.47], [-1.91, 5.74, 14.38], [-3.85, 3.88, 16.23], [-1.9, 5.67, 18.13], [-4.0, 3.81, 20.14], [-1.9, 9.55, 6.67], [-3.82, 7.64, 8.49], [-1.9, 9.57, 10.46], [-3.83, 7.65, 12.47], [-1.91, 9.56, 14.38], [-3.8, 7.67, 16.27], [-1.83, 9.62, 18.07], [-3.58, 7.72, 19.99], [-5.73, 5.73, 6.67], [-3.82, 11.47, 8.49], [-5.73, 5.74, 10.46], [0.0, 0.0, 12.47], [-5.74, 5.74, 14.38], [3.81, 7.66, 16.28], [-5.71, 5.84, 18.2], [-0.16, 0.09, 19.91], [1.92, 5.73, 6.67], [0.01, 3.82, 8.49], [1.92, 5.74, 10.46], [0.0, 3.83, 12.47], [1.91, 5.74, 14.38], [-0.0, 3.8, 16.27], [1.9, 5.65, 18.15], [-0.03, 3.87, 20.19], [-1.9, 1.9, 6.67], [0.01, 7.64, 8.49], [-1.9, 1.92, 10.46], [0.0, 7.65, 12.47], [-1.91, 1.91, 14.38], [0.02, 7.63, 16.3], [-2.02, 2.02, 18.11], [0.11, 7.57, 20.21], [0.68, 6.51, 34.21], [-1.6, 6.05, 33.78], [-2.81, 8.25, 33.72], [-5.35, 7.93, 33.58], [1.88, 5.91, 32.87], [0.42, 5.04, 31.78], [-0.89, 7.29, 31.72], [-3.39, 6.95, 31.63], [-4.56, 9.13, 31.42], [-1.33, 5.92, 29.71], [1.07, 6.32, 29.48], [-5.38, 7.94, 29.38], [-2.76, 8.23, 29.37], [-2.53, 6.52, 28.35], [-1.02, 7.36, 27.34], [0.32, 5.09, 27.31], [-4.85, 9.27, 27.2], [-3.73, 7.12, 26.98], [0.74, 6.47, 25.28], [-1.67, 6.09, 25.07], [-2.87, 8.3, 24.93], [-5.46, 7.98, 24.88], [1.94, 5.87, 23.85], [0.31, 5.07, 23.06], [-1.0, 7.33, 22.93], [-3.46, 7.0, 22.89], [-4.59, 9.13, 22.43], [-0.6, 3.96, 34.21], [-2.87, 3.5, 33.78], [-4.09, 5.7, 33.72], [-6.63, 5.38, 33.58], [0.6, 3.36, 32.87], [-0.86, 2.49, 31.78], [-2.16, 4.74, 31.72], [-4.67, 4.4, 31.63], [-5.83, 6.58, 31.42], [-2.6, 3.37, 29.71], [-0.21, 3.77, 29.48], [-6.65, 5.39, 29.38], [-4.04, 5.68, 29.37], [-3.8, 3.97, 28.35], [-2.29, 4.81, 27.34], [-0.95, 2.54, 27.31], [-6.12, 6.72, 27.2], [-5.0, 4.57, 26.99], [-0.52, 3.91, 25.28], [-2.93, 3.53, 25.07], [-4.15, 5.74, 24.98], [-6.74, 5.44, 24.92], [0.69, 3.29, 23.84], [-0.96, 2.54, 23.01], [-2.2, 4.8, 22.86], [-4.62, 4.38, 22.97], [-5.8, 6.5, 22.43], [-1.87, 1.41, 34.21], [-0.32, 8.6, 33.78], [-5.36, 3.15, 33.72], [-4.08, 10.48, 33.58], [-0.67, 0.81, 32.87], [1.69, 7.59, 31.78], [-3.44, 2.19, 31.72], [-2.12, 9.5, 31.63], [-7.11, 4.03, 31.42], [-0.05, 8.47, 29.71], [-1.48, 1.22, 29.48], [-4.1, 10.49, 29.38], [-5.32, 3.13, 29.37], [-1.25, 9.07, 28.35], [-3.57, 2.26, 27.33], [1.6, 7.64, 27.32], [-7.39, 4.17, 27.21], [-2.44, 9.66, 26.97], [-1.79, 1.36, 25.28], [-0.39, 8.65, 25.07], [-5.42, 3.16, 24.96], [-4.21, 10.53, 24.92], [-0.6, 0.77, 23.86], [1.59, 7.64, 23.06], [-3.48, 2.22, 22.86], [-2.07, 9.46, 22.66], [-7.0, 3.94, 22.61]], "largest_force_eV_per_A": 0.051}, "run_times": ["structure search with the learned potential PET-MAD and D3 (121 atoms): 308 s on 16 vCPUs (AMD EPYC).", "r²SCAN+rVV10 relaxation of a slab in our DFT code, 5 runs (81 to 121 atoms): 84 to 1,032 s each on 16 vCPUs (AMD EPYC).", "r²SCAN+rVV10 single point of a slab in our DFT code, 4 runs (81 to 121 atoms): 94 to 365 s each on 16 vCPUs (AMD EPYC).", "r²SCAN+rVV10 relaxation of a slab in our DFT code, 4 runs (40 to 121 atoms): 219 to 4,441 s each on 16 vCPUs (AMD EPYC).", "r²SCAN+rVV10 single point of a slab in our DFT code, 3 runs (40 to 121 atoms): 88 to 6,255 s each on 16 vCPUs (AMD EPYC, Intel Xeon)."]}